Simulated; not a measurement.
{"formula": "Ba2MnSe3", "space_group": "Cmcm", "property": "electric field gradients and quadrupole couplings", "method": {"name": "r²SCAN+rVV10", "program": "dft", "known_error": "In our tests on 74 crystals, none a known magnet or with a U, 83 quadrupole couplings lay typically 10% from the measured ones, but small ones can be far off, and in four salts with nearly degenerate d orbitals Fe's Mössbauer splittings were mostly 1.6 to 3 times too large."}, "notes": ["The gradients are for atoms at rest. Vzz is the tensor's principal value of largest size. A coupling is the size of eQVzz/h, for the isotope's tabulated quadrupole moment Q (Stone, IAEA, INDC(NDS)-0833, 2021). A site's number counts its element's sites in the structure's order.", "The gradients are those of the magnetic state, whose order, uneven filling of the orbitals or slight distortion can give a site a gradient or an asymmetry that the structure's symmetry forbids. Where it makes a site's atoms differ, the largest is given. An NQR line leaves out the hyperfine field of that order, which would split it.", "The remaining notes are on the crystal's structure and ground state.", "Without a U, the gap in r²SCAN+rVV10 of a compound with moments on an open d shell can be several times too narrow.", "r²SCAN+rVV10 can choose the wrong magnetic order, or give one to a crystal that really has none."], "caution": "Some of these results are doubtful; see the notes after them.", "values": {"sites": {"Ba1": {"Vzz_1e21_V_per_m2": -6.67, "asymmetry": 0.97, "isotope": "137Ba", "quadrupole_coupling_size_MHz": 38.1, "highest_NQR_line_MHz": 21.8}, "Ba2": {"Vzz_1e21_V_per_m2": -7.19, "asymmetry": 0.06, "isotope": "137Ba", "quadrupole_coupling_size_MHz": 41.0, "highest_NQR_line_MHz": 20.5}, "Mn": {"Vzz_1e21_V_per_m2": -2.92, "asymmetry": 0.36, "Vzz_axis": "along c", "isotope": "55Mn", "quadrupole_coupling_size_MHz": 23.3, "highest_NQR_line_MHz": 6.82}, "Se1": {"Vzz_1e21_V_per_m2": 11.1, "asymmetry": 0.64}, "Se2": {"Vzz_1e21_V_per_m2": 8.1, "asymmetry": 0.33}}}, "structure": {"cell": {"a": 4.423, "b": 13.909, "c": 12.553}, "sites": [["Ba", "4a", 0, 0, 0], ["Ba", "4c", 0, 0.2519, 0.25], ["Mn", "4c", 0, 0.5361, 0.25], ["Se", "4c", 0, 0.9346, 0.25], ["Se", "8f", 0, 0.3535, 0.5933]], "relaxed_in": "r²SCAN+rVV10", "starting_structure": "a calculated one from the Open Quantum Materials Database"}, "ground_state": {"method": "r²SCAN+rVV10", "program": "dft", "energy_above_hull_meV_per_atom": 79, "magnetic_order": "antiferromagnetic"}, "notes_on_the_results": {"notes": ["By Löwdin's projections, Mn's d orbitals hold 5.39 electrons, and dxy + dx²−y² − (dxz + dyz)/2 − dz² is −0.03, with z along the axis of Vzz. These counts move charge from anions to cations, so they compare only between sites with like neighbours, and to about 0.03 electron. A positive imbalance makes Vzz more positive, but uneven p orbitals, which aren't counted, often outweigh it.", "Where the asymmetry is near 1, Vzz's sign and axis say little.", "The remaining notes are on the crystal's structure and ground state.", "The crystal lies 79 meV per atom above another structure of this formula, a measured one (COD 4344296) in space group Pnma."]}, "run_times": {"this_property": ["r²SCAN+rVV10 single point with electric field gradients (24 atoms, 48 k-points, spin-polarised): 92 s on 16 vCPUs (AMD EPYC).", "r²SCAN+rVV10 single point (24 atoms, 48 k-points, spin-polarised): 1.7 min on 16 vCPUs (AMD EPYC).", "Together these used 51 vCPU-minutes."]}}